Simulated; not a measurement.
{"material": "amorphous SiO₂/largely crystalline HfO₂ with an oxide layer of 50% B and 50% Ca", "family": "dipole layers between amorphous silica and largely crystalline hafnia", "design": {"dopant": "Ca", "codopant": "B", "share": 50}, "added_cations_1e14_per_cm2": {"B": 3.63, "Ca": 3.63}, "method": "Learned potentials made this structure. NEP89 quenched the two films, and PET-MAD relaxed them, and then, with every mass set to 25 u, melted the middle of the stack at 5000 K, held it at 3200 K for 4.5 ps, cooled it to 1400 K in 9 ps and then to 100 K, and relaxed it. r²SCAN at 500 eV (PAW, Γ point, dipole correction) then relaxed it for up to 12 steps, towards 0.12 eV/Å. Atoms tagged 0 stayed where the potentials put them, and those tagged 2 moved as one body. The undoped stacks' and crystalline oxides' values were calculated beforehand in the DFT code, with the same PAW files. A threshold shift is the vacuum step of a blank, which is the same stack with a layer of HfO₂, less this stack's.", "check_against_measurements": "This method missed its check: for six elements, differences between mean shifts were 0.32 V off, where 0.25 was allowed and predicting no change gives 0.44. That supports a large change's direction, and not its size. The other quantities are unchecked. No measured shift was compared for B. No measured shift was compared for Ca.", "limits": "There is no silicon channel, gate metal or fixed charge, and the layer was put at the interface by hand. The potentials have no explicit long-range electrostatics. PET-MAD's energies favour large dipoles more than r²SCAN's do, so it probably exaggerates differences between layers. The slab's free faces can set its gap. The melt's height is fixed by an assumed volume for each oxide, which the added thickness mostly repeats.", "note": "This is one small glass. Its step scatters from glass to glass by 0.6 to 1.2 V, depending on the layer, so only the mean of many is a prediction. A state's shares are as the DFT code divides it among the atoms, and another division would give other shares.", "zero_of_the_shifts": "The blank only adds HfO₂ to HfO₂, which should shift nothing, yet its vacuum step lies 0.26 ± 0.05 V from that of the stack with no layer, for an unknown cause. So the zero of these shifts is unsure by about that much, and those from the blank were mostly more negative than the measured ones.", "threshold_shift_of_all_cells_V": {"mean": -0.657, "standard_error": 0.076, "cells": 128, "mean_from_the_stack_with_no_layer": -0.392}, "r2SCAN": {"vacuum_step_hafnia_less_silica_eV": -1.955, "slab_gap_eV": 3.692, "highest_filled_state_shares": {"Si": 0.02, "O": 0.95, "Hf": 0.0, "Ca": 0.02, "B": 0.0}, "lowest_empty_state_shares": {"Si": 0.0, "O": 0.39, "Hf": 0.61, "Ca": 0.0, "B": 0.0}, "threshold_shift_V": 0.177, "largest_force_left_eV_per_angstrom": 0.217, "dopants": {"B": {"effective_coordination_number": 2.98, "oxygen_bond_angstrom": 1.368, "share_of_its_oxygens_on_Si": 0.58, "share_of_its_oxygens_on_Hf": 0.42}, "Ca": {"effective_coordination_number": 4.23, "oxygen_bond_angstrom": 2.32, "share_of_its_oxygens_on_Si": 0.56, "share_of_its_oxygens_on_Hf": 0.56}}, "Si_O_Si_bridges": 40, "oxygens_on_one_Si": 16, "O_O_bonds": 0}, "structure_from_the_learned_potentials": {"cell_angstrom": [10.5, 10.5, 29.0], "elements": "Si O O Si O O O O O O O O O O Si O O O O Si O Si O Si O O O Si O O Si O Si Si O O O O O Si O O Si Si Si Si Si O O O O O O Si Si O O O Si Si Si Si O O O O O O Si Si O O O O O Hf O O Hf Hf O O O Hf Hf O Hf O Hf O O Hf O O O O O O O O O O Hf Hf O Hf O Hf Hf Hf O O Hf O O O O O O O O Hf O O O O O O Hf O O Hf O Hf Hf O Hf O Hf Hf Hf O O O Ca O B O Ca B O O O O B Ca O O O Ca O B", "tags": "011000001100101101111111010100100110011011101011111001101100001100000110122221121212221222111222221221211121111121112211121121211222111122212122111111111111111111", "positions_angstrom": [[5.218, 5.362, 8.18], [9.258, 4.577, 12.55], [7.967, 2.676, 10.855], [4.324, 3.213, 6.291], [1.137, 1.319, 6.107], [6.629, 0.207, 6.309], [0.399, 10.289, 8.261], [4.559, 6.758, 7.621], [2.318, 2.104, 10.531], [0.73, 0.95, 15.306], [2.836, 3.386, 5.649], [2.194, 7.564, 6.837], [0.643, 9.084, 10.494], [7.838, 1.337, 8.427], [1.767, 3.32, 9.553], [8.397, 5.05, 10.059], [4.456, 1.588, 6.42], [8.726, 9.04, 9.452], [3.84, 5.97, 11.993], [0.172, 10.332, 11.445], [5.217, 5.442, 9.779], [4.594, 9.654, 9.568], [3.884, 10.442, 10.776], [4.855, 1.723, 14.113], [0.028, 6.51, 5.689], [9.878, 9.679, 12.726], [10.154, 7.907, 7.842], [8.197, 4.193, 11.41], [5.563, 3.87, 5.415], [4.366, 4.037, 7.714], [9.833, 0.429, 16.073], [4.326, 9.26, 6.468], [7.028, 4.199, 6.117], [9.866, 5.234, 9.343], [9.277, 7.311, 13.67], [3.38, 8.829, 8.833], [7.637, 2.713, 6.325], [5.89, 8.716, 9.963], [7.598, 3.877, 16.233], [1.472, 2.885, 6.386], [2.745, 4.549, 10.012], [7.277, 0.216, 10.752], [7.414, 9.124, 10.412], [0.607, 7.782, 6.519], [3.498, 6.224, 13.606], [0.201, 0.11, 6.64], [8.613, 8.638, 13.081], [4.713, 3.552, 11.527], [1.561, 0.314, 12.162], [7.578, 9.456, 14.021], [6.091, 0.718, 14.509], [1.792, 2.91, 7.977], [9.182, 0.542, 6.328], [4.1, 4.903, 10.828], [8.252, 1.31, 10.05], [9.522, 5.233, 7.738], [3.83, 1.305, 12.903], [0.236, 3.84, 9.758], [10.381, 8.952, 9.074], [7.81, 1.194, 6.825], [5.103, 0.162, 6.861], [3.623, 8.076, 7.408], [0.12, 6.445, 10.04], [9.792, 0.888, 10.577], [5.194, 0.178, 8.469], [0.514, 9.245, 5.804], [6.644, 5.122, 7.412], [0.252, 3.848, 5.912], [9.777, 5.136, 6.151], [2.948, 0.998, 11.563], [10.243, 9.33, 16.121], [8.309, 4.967, 5.429], [5.399, 9.372, 17.931], [5.374, 8.501, 21.76], [5.375, 5.782, 21.576], [1.877, 7.036, 23.158], [1.876, 5.783, 21.576], [2.081, 2.035, 17.946], [8.884, 5.859, 19.423], [5.372, 1.781, 23.149], [7.151, 9.849, 19.978], [3.622, 0.488, 23.514], [3.621, 10.296, 19.843], [7.123, 9.619, 22.046], [0.124, 4.374, 22.063], [1.871, 3.256, 21.767], [3.43, 8.507, 17.566], [7.12, 2.928, 23.583], [8.871, 1.781, 23.152], [8.874, 3.259, 21.771], [7.364, 1.8, 19.284], [2.453, 0.879, 16.275], [5.322, 4.805, 17.825], [7.123, 8.183, 23.58], [1.867, 0.533, 21.562], [8.878, 5.787, 21.582], [8.87, 0.534, 21.563], [1.876, 8.503, 21.759], [6.952, 7.016, 19.284], [0.122, 2.928, 23.585], [5.372, 0.53, 21.562], [6.558, 7.36, 15.975], [3.624, 4.371, 22.056], [1.728, 0.65, 19.485], [1.682, 7.409, 17.701], [5.185, 5.856, 19.512], [3.625, 8.185, 23.578], [1.886, 6.01, 19.38], [6.661, 3.362, 18.146], [0.383, 3.288, 18.208], [8.971, 7.031, 17.705], [3.55, 4.743, 20.002], [5.375, 7.035, 23.158], [3.707, 7.235, 19.242], [0.102, 1.892, 19.745], [0.14, 4.601, 19.875], [7.12, 0.486, 23.519], [3.627, 5.74, 23.531], [4.245, 7.071, 16.455], [8.619, 9.573, 18.018], [9.789, 1.276, 17.482], [3.625, 9.619, 22.042], [6.988, 4.543, 19.892], [3.196, 4.883, 14.397], [7.125, 5.74, 23.536], [8.813, 4.102, 18.19], [8.875, 8.506, 21.768], [0.153, 9.777, 19.805], [8.904, 0.591, 19.398], [5.374, 3.255, 21.764], [0.132, 5.74, 23.539], [1.87, 1.781, 23.15], [0.053, 7.081, 19.66], [5.531, 0.436, 19.35], [7.163, 8.232, 17.754], [6.773, 4.549, 12.227], [0.126, 9.621, 22.044], [0.119, 0.486, 23.519], [8.877, 7.038, 23.164], [10.482, 8.451, 18.079], [7.124, 4.373, 22.061], [1.779, 4.699, 17.894], [3.622, 2.929, 23.58], [0.129, 8.184, 23.578], [7.907, 5.467, 14.241], [3.113, 9.602, 15.764], [7.354, 0.167, 14.607], [5.67, 3.064, 13.65], [3.525, 4.346, 16.448], [5.265, 7.12, 15.534], [2.2, 7.206, 13.528], [10.09, 3.793, 16.289], [7.781, 8.268, 11.737], [3.896, 2.006, 15.405], [8.854, 3.949, 16.746], [0.397, 6.209, 12.231], [8.39, 0.748, 15.322], [5.183, 1.978, 18.131], [1.844, 9.97, 17.86], [1.27, 8.996, 14.36], [4.976, 6.84, 14.214], [5.702, 3.697, 12.451]]}, "structure_after_r2SCAN": {"cell_angstrom": [10.5, 10.5, 29.0], "elements": "Si O O Si O O O O O O O O O O Si O O O O Si O Si O Si O O O Si O O Si O Si Si O O O O O Si O O Si Si Si Si Si O O O O O O Si Si O O O Si Si Si Si O O O O O O Si Si O O O O O Hf O O Hf Hf O O O Hf Hf O Hf O Hf O O Hf O O O O O O O O O O Hf Hf O Hf O Hf Hf Hf O O Hf O O O O O O O O Hf O O O O O O Hf O O Hf O Hf Hf O Hf O Hf Hf Hf O O O Ca O B O Ca B O O O O B Ca O O O Ca O B", "tags": "011000001100101101111111010100100110011011101011111001101100001100000110122221121212221222111222221221211121111121112211121121211222111122212122111111111111111111", "positions_angstrom": [[5.218, 5.362, 8.18], [9.245, 4.632, 12.422], [7.894, 2.684, 10.831], [4.324, 3.213, 6.291], [1.137, 1.319, 6.107], [6.629, 0.207, 6.309], [0.399, 10.289, 8.261], [4.559, 6.758, 7.621], [2.262, 2.14, 10.451], [0.152, 1.699, 14.928], [2.836, 3.386, 5.649], [2.194, 7.564, 6.837], [0.571, 9.094, 10.527], [7.838, 1.337, 8.427], [1.732, 3.372, 9.523], [8.331, 5.057, 9.994], [4.456, 1.588, 6.42], [8.704, 9.049, 9.425], [3.701, 6.135, 11.886], [0.087, 10.382, 11.42], [5.214, 5.476, 9.775], [4.569, 9.671, 9.569], [3.827, 10.473, 10.756], [4.576, 1.856, 14.037], [0.028, 6.51, 5.689], [9.725, 9.807, 12.687], [10.154, 7.907, 7.842], [8.131, 4.204, 11.344], [5.563, 3.87, 5.415], [4.366, 4.037, 7.714], [9.326, 1.068, 15.674], [4.326, 9.26, 6.468], [7.028, 4.199, 6.117], [9.82, 5.248, 9.326], [9.183, 7.522, 13.748], [3.38, 8.829, 8.833], [7.637, 2.713, 6.325], [5.859, 8.729, 9.957], [6.892, 4.286, 15.99], [1.472, 2.885, 6.386], [2.698, 4.616, 9.96], [7.263, 0.213, 10.754], [7.39, 9.127, 10.377], [0.607, 7.782, 6.519], [3.297, 6.426, 13.479], [0.201, 0.11, 6.64], [8.461, 8.781, 13.051], [4.618, 3.698, 11.546], [1.461, 0.383, 12.102], [7.355, 9.626, 13.875], [5.632, 0.665, 14.405], [1.792, 2.91, 7.977], [9.182, 0.542, 6.328], [4.03, 5.017, 10.791], [8.212, 1.321, 10.035], [9.522, 5.233, 7.738], [3.63, 1.489, 12.79], [0.203, 3.88, 9.752], [10.381, 8.952, 9.074], [7.81, 1.194, 6.825], [5.103, 0.162, 6.861], [3.623, 8.076, 7.408], [0.051, 6.488, 9.988], [9.756, 0.94, 10.52], [5.194, 0.178, 8.469], [0.514, 9.245, 5.804], [6.644, 5.122, 7.412], [0.252, 3.848, 5.912], [9.777, 5.136, 6.151], [2.836, 1.028, 11.479], [9.789, 9.992, 15.849], [8.309, 4.967, 5.429], [4.696, 10.07, 17.629], [4.719, 9.15, 21.383], [4.72, 6.432, 21.199], [1.222, 7.686, 22.781], [1.221, 6.432, 21.199], [1.452, 2.673, 17.478], [8.25, 6.516, 19.077], [4.717, 2.43, 22.772], [6.492, 10.434, 19.557], [2.967, 1.138, 23.137], [2.97, 10.954, 19.537], [6.468, 10.268, 21.669], [-0.531, 5.023, 21.687], [1.216, 3.906, 21.39], [2.832, 9.094, 17.237], [6.466, 3.578, 23.206], [8.216, 2.431, 22.775], [8.219, 3.909, 21.394], [6.701, 2.394, 18.946], [1.838, 1.337, 15.856], [4.717, 5.458, 17.488], [6.468, 8.832, 23.203], [1.212, 1.182, 21.186], [8.223, 6.437, 21.205], [8.216, 1.184, 21.186], [1.221, 9.153, 21.383], [6.317, 7.643, 19.033], [-0.534, 3.577, 23.208], [4.717, 1.18, 21.185], [5.942, 8.105, 15.923], [2.969, 5.02, 21.679], [1.134, 1.334, 19.098], [1.023, 8.04, 17.31], [4.532, 6.516, 19.145], [2.97, 8.834, 23.202], [1.235, 6.627, 18.994], [6.002, 3.993, 17.885], [-0.239, 3.934, 17.789], [8.322, 7.729, 17.443], [2.905, 5.356, 19.615], [4.72, 7.684, 22.782], [3.033, 7.866, 18.933], [-0.511, 2.571, 19.34], [-0.48, 5.239, 19.483], [6.466, 1.136, 23.142], [2.972, 6.389, 23.154], [3.642, 7.666, 16.176], [8.056, 10.277, 17.659], [9.167, 1.966, 17.066], [2.97, 10.269, 21.665], [6.345, 5.174, 19.558], [3.041, 5.083, 14.291], [6.47, 6.389, 23.159], [8.178, 4.713, 17.88], [8.22, 9.155, 21.391], [-0.456, 10.465, 19.43], [8.311, 1.284, 19.005], [4.719, 3.905, 21.388], [-0.523, 6.39, 23.162], [1.216, 2.43, 22.774], [-0.561, 7.725, 19.346], [4.859, 1.102, 19.021], [6.525, 8.999, 17.618], [6.747, 4.557, 12.223], [-0.529, 10.271, 21.667], [-0.536, 1.136, 23.142], [8.222, 7.688, 22.787], [9.852, 9.097, 17.772], [6.468, 5.023, 21.684], [1.143, 5.328, 17.486], [2.967, 3.578, 23.203], [-0.526, 8.834, 23.201], [8.002, 5.51, 14.052], [2.435, 10.03, 15.402], [6.973, 0.342, 14.357], [5.557, 3.094, 13.623], [3.009, 4.476, 16.364], [4.764, 7.671, 15.375], [1.942, 7.317, 13.353], [9.318, 4.551, 15.867], [7.741, 8.252, 11.701], [3.546, 2.236, 15.25], [8.128, 4.509, 16.475], [0.37, 6.245, 12.108], [7.92, 1.208, 14.858], [4.444, 2.714, 17.918], [1.318, 10.622, 17.53], [0.779, 8.818, 14.404], [4.65, 7.215, 14.09], [5.627, 3.766, 12.449]]}, "run_times": ["melt and quench of 2 cells with the learned potential PET-MAD, 64 runs (162 atoms): 2,116 to 6,489 s each on 4 vCPUs (AMD EPYC, Intel Xeon).", "r²SCAN relaxation, 128 runs (162 atoms): 113 to 1,052 s each on 16 vCPUs (AMD EPYC, Intel Xeon).", "HSE06 single point, 4 runs (162 atoms): 430 to 796 s each on 16 vCPUs (AMD EPYC, Intel Xeon)."]}